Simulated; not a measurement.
{"formula": "Fe2RhSi", "space_group": "P4mm", "property": "electric field gradients and quadrupole couplings", "method": {"name": "r²SCAN", "program": "dft", "known_error": "In our tests on 74 crystals, none a known magnet or with a U, 83 quadrupole couplings lay typically 10% from the measured ones, but small ones can be far off, and in four salts with nearly degenerate d orbitals Fe's Mössbauer splittings were mostly 1.6 to 3 times too large."}, "notes": ["The gradients are for atoms at rest. Vzz is the tensor's principal value of largest size. A site's number counts its element's sites in the structure's order.", "The gradients are those of the magnetic state, whose order, uneven filling of the orbitals or slight distortion can give a site a gradient or an asymmetry that the structure's symmetry forbids. Where it makes a site's atoms differ, the largest is given.", "The remaining notes are on the crystal's structure and ground state.", "r²SCAN puts the magnetic metals Cr, Fe and Co too low in energy beside many of their compounds, so one that has been made can seem unstable, most of all where that element is among its competing phases.", "r²SCAN can give a metal moments that are too large, or that the real one lacks, and can choose the wrong order."], "caution": "Some of these results are doubtful; see the notes after them.", "structure": {"cell": {"a": 2.895, "c": 5.718}, "sites": [["Fe", "1a", 0, 0, 0], ["Fe", "1b", 0.5, 0.5, 0.2296], ["Rh", "1a", 0, 0, 0.5218], ["Si", "1b", 0.5, 0.5, 0.7706]], "relaxed_in": "r²SCAN", "starting_structure": "a calculated one from the Alexandria database"}, "values": {"sites": {"Fe1": {"Vzz_1e21_V_per_m2": -1.93, "asymmetry": 0.0, "Vzz_axis": "along c"}, "Fe2": {"Vzz_1e21_V_per_m2": 3.56, "asymmetry": 0.0, "Vzz_axis": "along c (towards a neighbouring Si)"}, "Rh": {"Vzz_1e21_V_per_m2": -2.39, "asymmetry": 0.0}, "Si": {"Vzz_1e21_V_per_m2": -1.57, "asymmetry": 0.0}}}, "ground_state": {"method": "r²SCAN", "program": "dft", "energy_above_hull_meV_per_atom": 92, "magnetic_order": "ferromagnetic"}, "notes_on_the_results": {"notes": ["By Löwdin's projections, Fe1's d orbitals hold 7.00 electrons, and dxy + dx²−y² − (dxz + dyz)/2 − dz² is −0.08, with z along the axis of Vzz; Fe2's d orbitals hold 6.58 electrons, and dxy + dx²−y² − (dxz + dyz)/2 − dz² is +0.12, with z along the axis of Vzz. These counts move charge from anions to cations, so they compare only between sites with like neighbours, and to about 0.03 electron. A positive imbalance makes Vzz more positive, but uneven p orbitals, which aren't counted, often outweigh it.", "At Rh and Si, a coarser mesh of k-points may change the gradient by up to a quarter, or by 0.04 × 10²¹ V/m² where it is small.", "The remaining notes are on the crystal's structure and ground state.", "The crystal lies 92 meV per atom above another structure of this formula, one from our own calculations in space group P4/nmm."]}, "run_times": {"this_property": ["r²SCAN single point with electric field gradients, 2 runs (4 atoms, spin-polarised): 59 s (20,412 k-points) and 77 s (7,840 k-points) on 16 vCPUs.", "r²SCAN single point (4 atoms, 4,096 k-points, spin-polarised): 3.3 min on 4 vCPUs (Intel Xeon).", "Together these used 50 vCPU-minutes."]}}